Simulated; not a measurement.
{"formula": "MgAl2Si6O16", "space_group": "P1", "property": "orbital make-up of the electronic states", "method": {"name": "r²SCAN, with Löwdin's projections of the states", "program": "our DFT code", "known_error": "In our tests on 61 crystals, our DFT code and VASP agreed within 0.05 eV on a centre and 1 point on a share nine times in ten, but another choice of orbitals often changes a share by 10 to 60% of itself, and typically moves a centre by 0.1 eV, or by 0.3 for an early metal's d and 0.7 for a metal's p."}, "notes": ["Our DFT code projects the states on free atoms' orbitals, made orthogonal by Löwdin's method, and our own script averages over energy, so counts and shares are approximate.", "A shell's centre is the mean energy of the middle 80% of its filled states, over all its element's atoms, and its marks are the means around their 10% and 90% points. Its count includes its share of the bonds, so a formally empty shell has one too.", "What a shell has below the lowest energy that is counted, as in the 2s bands of N, O and F, is left out, so its count can be short.", "Energies are from the valence-band top, and states are counted down to −12 eV. A shell may have gaps between its marks, so its centre is a mean and needn't be a level. Weight in a distant band can pull a mark far out, and the centre too.", "The shares of the highest filled and the lowest empty state are means over any states that are degenerate with them. Those within 0.3 eV can differ, since a flatter band nearby can outweigh that state.", "The remaining notes are on the crystal's structure and ground state.", "The gap in r²SCAN is typically 20 to 30% too narrow, by our tests."], "caution": "Some of these results are doubtful; see the notes after them.", "values": {"filled_shells": {"Al 3p": {"electrons_per_atom": 0.7, "centre_eV": -3.36, "lower_mark_eV": -5.3, "upper_mark_eV": -1.0}, "Si 3p": {"electrons_per_atom": 0.9, "centre_eV": -4.57, "lower_mark_eV": -7.0, "upper_mark_eV": -1.8}, "O 2p": {"electrons_per_atom": 5.2, "centre_eV": -2.75, "lower_mark_eV": -6.4, "upper_mark_eV": -0.5}}, "shares_within_0.3_eV_of_the_valence_band_top_percent": {"O 2p": 97, "Si 3p": 1, "Al 3p": 1, "the rest": 2}, "shares_within_0.3_eV_of_the_conduction_band_bottom_percent": {"O 2p": 3, "Si 3p": 3, "Al 3p": 2, "the rest": 92}, "shares_of_the_highest_filled_state_percent": {"O 2p": 97, "Si 3p": 1, "the rest": 2}, "shares_of_the_lowest_empty_state_percent": {"O 2p": 2, "Si 3p": 1, "the rest": 97}}, "structure": {"cell": {"a": 4.938, "b": 8.105, "c": 8.615, "alpha": 88.46, "beta": 90.37, "gamma": 84.15}, "sites": [["Mg", "1a", -0.0022, 0.0064, -0.0038], ["Al", "1a", 0.5659, 0.7552, 0.1169], ["Al", "1a", 0.7943, 0.9674, 0.6082], ["Si", "1a", 0.0774, 0.8713, 0.2996], ["Si", "1a", 0.1069, 0.2568, 0.2127], ["Si", "1a", 0.3033, 0.8359, 0.7837], ["Si", "1a", 0.4115, 0.4625, 0.7011], ["Si", "1a", 0.6091, 0.3792, 0.0267], ["Si", "1a", 0.8973, 0.3488, 0.5284], ["O", "1a", -0.0097, 0.9289, 0.7834], ["O", "1a", 0.1684, 0.0619, 0.2572], ["O", "1a", 0.1714, 0.3728, 0.6245], ["O", "1a", 0.2929, 0.6386, 0.7683], ["O", "1a", 0.3408, 0.7477, 0.2673], ["O", "1a", 0.3783, 0.3225, 0.1442], ["O", "1a", 0.386, 0.8776, 0.9641], ["O", "1a", 0.4768, 0.9158, 0.6549], ["O", "1a", 0.525, 0.3442, 0.8501], ["O", "1a", 0.6822, 0.5613, 0.052], ["O", "1a", 0.6556, 0.4873, 0.5808], ["O", "1a", 0.7961, 0.1724, 0.5565], ["O", "1a", 0.8507, 0.8641, 0.1561], ["O", "1a", 0.8886, 0.2467, 0.0629], ["O", "1a", 0.948, 0.8489, 0.4642], ["O", "1a", 0.9689, 0.3726, 0.3434]], "relaxed_in": "r²SCAN", "starting_structure": "a calculated one from the Alexandria database"}, "ground_state": {"method": "r²SCAN", "program": "our DFT code", "energy_above_hull_meV_per_atom": 70, "magnetic_order": "none"}, "notes_on_the_results": {"notes": ["The rest of the states lies in shells that aren't named, such as most elements' outer s, or in no orbital, as between the atoms. At the conduction-band bottom it is so large that the named shells are a poor description. Most metals' empty p shells aren't projected on, so their neighbours' counts and shares take in part of that weight."]}, "run_times": {"this_property": ["Our DFT code, r²SCAN single point with density of states (25 atoms, 45 k-points, 539-point k-mesh for the density of states): 93 s on 16 vCPUs (AMD EPYC)."]}}